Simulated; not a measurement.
{"material": "amorphous SiO₂/largely crystalline HfO₂ with an oxide layer of 75% Sn and 25% Ga", "family": "dipole layers between amorphous silica and largely crystalline hafnia", "design": {"dopant": "Sn", "codopant": "Ga", "share": 25}, "added_cations_1e14_per_cm2": {"Ga": 1.81, "Sn": 5.44}, "method": "Learned potentials made this structure. NEP89 quenched the two films, and PET-MAD relaxed them, and then, with every mass set to 25 u, melted the middle of the stack at 5000 K, held it at 3200 K for 4.5 ps, cooled it to 1400 K in 9 ps and then to 100 K, and relaxed it. r²SCAN at 500 eV (PAW, Γ point, dipole correction) then relaxed it for up to 12 steps, towards 0.12 eV/Å. Atoms tagged 0 stayed where the potentials put them, and those tagged 2 moved as one body. The undoped stacks' and crystalline oxides' values were calculated beforehand in the DFT code, with the same PAW files. A threshold shift is the vacuum step of a blank, which is the same stack with a layer of HfO₂, less this stack's.", "check_against_measurements": "This method missed its check: for six elements, differences between mean shifts were 0.32 V off, where 0.25 was allowed and predicting no change gives 0.44. That supports a large change's direction, and not its size. The other quantities are unchecked. No measured shift was compared for Ga. No measured shift was compared for Sn.", "limits": "There is no silicon channel, gate metal or fixed charge, and the layer was put at the interface by hand. The potentials have no explicit long-range electrostatics. PET-MAD's energies favour large dipoles more than r²SCAN's do, so it probably exaggerates differences between layers. The slab's free faces can set its gap. The melt's height is fixed by an assumed volume for each oxide, which the added thickness mostly repeats.", "note": "This is one small glass. Its step scatters from glass to glass by 0.6 to 1.2 V, depending on the layer, so only the mean of many is a prediction. A state's shares are as the DFT code divides it among the atoms, and another division would give other shares.", "zero_of_the_shifts": "The blank only adds HfO₂ to HfO₂, which should shift nothing, yet its vacuum step lies 0.26 ± 0.05 V from that of the stack with no layer, for an unknown cause. So the zero of these shifts is unsure by about that much, and those from the blank were mostly more negative than the measured ones.", "threshold_shift_of_all_cells_V": {"mean": 0.114, "standard_error": 0.069, "cells": 120, "mean_from_the_stack_with_no_layer": 0.375}, "r2SCAN": {"vacuum_step_hafnia_less_silica_eV": -1.909, "slab_gap_eV": 2.67, "highest_filled_state_shares": {"O": 0.95, "Si": 0.0, "Hf": 0.01, "Sn": 0.02, "Ga": 0.02}, "lowest_empty_state_shares": {"O": 0.57, "Si": 0.01, "Hf": 0.12, "Sn": 0.29, "Ga": 0.01}, "threshold_shift_V": 0.055, "largest_force_left_eV_per_angstrom": 0.091, "dopants": {"Ga": {"effective_coordination_number": 3.9, "oxygen_bond_angstrom": 1.848, "share_of_its_oxygens_on_Si": 0.14, "share_of_its_oxygens_on_Hf": 0.43}, "Sn": {"effective_coordination_number": 5.0, "oxygen_bond_angstrom": 2.036, "share_of_its_oxygens_on_Si": 0.18, "share_of_its_oxygens_on_Hf": 0.68}}, "Si_O_Si_bridges": 45, "oxygens_on_one_Si": 6, "O_O_bonds": 0}, "structure_from_the_learned_potentials": {"cell_angstrom": [10.5, 10.5, 29.0], "elements": "O O O O O O O O O O Si O O Si O Si O Si Si Si O O Si O Si Si O O O O O O O O O Si Si Si Si O O O O Si Si Si Si O O O O O O Si O Si Si Si O Si Si O O O Si O O O O O O O Hf O O Hf O O O Hf Hf O Hf O Hf Hf Hf Hf O Hf O O Hf O O O Hf Hf Hf O O O O O O O O O O O O Hf Hf O Hf Hf O O O Hf O O Hf O O O O O Hf O O O O O O Hf O O Hf O O O O Hf O O Sn Sn Ga O O Sn Sn O O O O Sn O O O Sn O O O O Ga", "tags": "00000010100110011001011100111000000101111111001101010010101110101011111111121122221111221121212211222221111222121122121111112121212212212211222211111111111111111111111", "positions_angstrom": [[5.554, 1.892, 6.11], [6.562, 4.452, 5.602], [10.26, 9.547, 7.547], [0.335, 1.472, 8.666], [4.855, 10.169, 7.474], [3.696, 0.195, 5.134], [7.353, 5.174, 12.003], [0.95, 10.071, 5.22], [0.891, 8.29, 11.93], [6.982, 8.707, 7.575], [5.445, 3.518, 6.404], [3.301, 7.93, 13.284], [4.86, 1.21, 11.039], [2.313, 3.588, 6.038], [0.058, 5.784, 7.813], [3.61, 6.69, 9.21], [1.422, 4.533, 9.849], [0.138, 5.9, 6.198], [1.889, 1.726, 8.27], [3.388, 6.659, 12.277], [4.656, 7.613, 8.379], [2.084, 6.937, 8.726], [3.509, 9.54, 13.14], [7.698, 3.735, 9.866], [2.177, 0.62, 5.594], [10.296, 10.442, 8.876], [4.715, 9.639, 17.281], [2.392, 10.308, 12.19], [10.081, 0.134, 11.925], [8.821, 9.131, 5.516], [3.919, 3.954, 5.946], [5.776, 3.847, 7.994], [0.394, 7.495, 5.848], [2.238, 0.575, 7.202], [6.264, 9.827, 5.334], [5.727, 10.352, 11.239], [7.304, 8.705, 5.962], [4.609, 2.543, 11.94], [0.89, 5.92, 9.164], [9.787, 6.403, 12.69], [8.856, 10.487, 9.588], [6.174, 5.803, 9.87], [3.623, 7.209, 10.746], [2.909, 3.84, 9.816], [7.601, 5.665, 6.044], [6.919, 4.729, 8.798], [8.732, 10.065, 11.172], [4.963, 9.638, 12.446], [7.612, 5.646, 7.666], [3.748, 5.055, 9.057], [9.173, 5.46, 5.597], [8.893, 8.444, 11.222], [2.057, 3.175, 7.585], [10.387, 9.056, 6.004], [0.955, 9.864, 9.895], [5.102, 0.3, 5.99], [6.09, 6.122, 11.479], [5.566, 8.991, 8.34], [8.755, 2.986, 12.347], [0.99, 9.86, 11.544], [7.542, 3.617, 11.517], [7.103, 7.134, 5.507], [4.772, 5.761, 12.372], [1.957, 2.213, 5.171], [10.125, 7.406, 11.489], [1.336, 4.87, 5.688], [5.751, 9.505, 9.85], [6.646, 7.474, 12.152], [3.71, 3.657, 11.2], [10.325, 6.59, 10.137], [2.802, 2.188, 9.523], [7.293, 0.101, 11.66], [3.519, 0.383, 16.398], [9.292, 1.332, 14.92], [2.794, 5.021, 15.056], [1.393, 7.213, 22.334], [2.743, 9.108, 19.371], [5.111, 9.768, 19.94], [8.392, 5.847, 23.81], [10.143, 4.548, 23.439], [4.895, 1.964, 22.337], [4.895, 5.844, 23.806], [10.229, 5.501, 19.756], [8.577, 3.509, 16.367], [1.429, 2.875, 18.439], [8.612, 7.992, 18.257], [6.641, 9.797, 23.436], [6.646, 4.551, 23.437], [6.504, 7.404, 18.499], [6.644, 0.522, 19.745], [6.641, 8.324, 22.044], [1.818, 1.934, 16.032], [1.392, 1.962, 22.338], [1.393, 6.82, 20.187], [1.392, 8.653, 23.859], [8.391, 0.595, 23.814], [4.864, 3.06, 18.33], [8.205, 3.091, 18.227], [10.141, 9.798, 23.437], [3.144, 3.074, 22.053], [10.143, 3.074, 22.051], [8.39, 8.654, 23.856], [4.896, 3.404, 23.863], [8.246, 6.643, 16.844], [0.01, 9.052, 19.408], [8.464, 1.742, 20.148], [3.03, 4.087, 18.073], [4.889, 0.595, 23.809], [10.143, 8.324, 22.047], [3.143, 8.325, 22.047], [1.392, 4.223, 19.994], [8.392, 7.212, 22.332], [3.06, 5.555, 19.668], [10.206, 1.454, 17.927], [4.892, 7.212, 22.332], [3.144, 4.548, 23.439], [8.368, 4.474, 19.736], [1.394, 5.843, 23.807], [8.248, 5.123, 14.615], [6.593, 5.677, 19.641], [1.329, 1.46, 20.09], [0.625, 9.728, 14.552], [1.348, 8.255, 18.172], [3.178, 1.558, 18.279], [8.394, 3.405, 23.864], [6.6, 1.772, 18.184], [10.14, 5.795, 21.851], [9.855, 9.054, 16.873], [8.393, 1.962, 22.339], [4.843, 4.493, 19.842], [1.392, 3.402, 23.866], [3.135, 0.546, 21.852], [8.526, 6.956, 20.098], [3.143, 5.797, 21.853], [10.138, 0.546, 21.854], [3.308, 0.383, 19.859], [4.892, 8.652, 23.86], [6.64, 0.546, 21.853], [9.611, 5.384, 16.339], [4.902, 1.823, 20.173], [1.39, 0.594, 23.811], [6.644, 5.796, 21.849], [6.646, 3.075, 22.05], [3.141, 9.8, 23.437], [6.15, 3.033, 12.063], [4.495, 2.348, 16.278], [7.969, 6.71, 13.459], [9.043, 3.17, 14.322], [1.267, 5.58, 14.107], [3.553, 10.25, 14.578], [1.814, 9.936, 17.051], [9.956, 0.39, 19.688], [3.166, 3.159, 15.013], [10.304, 4.146, 18.032], [0.229, 4.155, 14.748], [8.086, 9.848, 19.093], [3.106, 6.95, 18.096], [4.648, 8.224, 18.665], [2.059, 5.789, 12.491], [3.935, 2.338, 13.393], [10.406, 6.698, 18.089], [0.209, 0.484, 16.026], [8.336, 8.322, 14.442], [4.74, 6.921, 20.24], [6.515, 4.306, 18.052], [0.35, 6.722, 15.303], [10.026, 8.399, 15.051]]}, "structure_after_r2SCAN": {"cell_angstrom": [10.5, 10.5, 29.0], "elements": "O O O O O O O O O O Si O O Si O Si O Si Si Si O O Si O Si Si O O O O O O O O O Si Si Si Si O O O O Si Si Si Si O O O O O O Si O Si Si Si O Si Si O O O Si O O O O O O O Hf O O Hf O O O Hf Hf O Hf O Hf Hf Hf Hf O Hf O O Hf O O O Hf Hf Hf O O O O O O O O O O O O Hf Hf O Hf Hf O O O Hf O O Hf O O O O O Hf O O O O O O Hf O O Hf O O O O Hf O O Sn Sn Ga O O Sn Sn O O O O Sn O O O Sn O O O O Ga", "tags": "00000010100110011001011100111000000101111111001101010010101110101011111111121122221111221121212211222221111222121122121111112121212212212211222211111111111111111111111", "positions_angstrom": [[5.554, 1.892, 6.11], [6.562, 4.452, 5.602], [10.26, 9.547, 7.547], [0.335, 1.472, 8.666], [4.855, 10.169, 7.474], [3.696, 0.195, 5.134], [7.542, 5.104, 12.0], [0.95, 10.071, 5.22], [1.023, 8.193, 11.768], [6.982, 8.707, 7.575], [5.445, 3.518, 6.404], [3.408, 7.852, 13.3], [4.981, 1.171, 11.005], [2.313, 3.588, 6.038], [0.058, 5.784, 7.813], [3.634, 6.678, 9.238], [1.458, 4.469, 9.852], [0.138, 5.9, 6.198], [1.889, 1.726, 8.27], [3.529, 6.602, 12.268], [4.656, 7.613, 8.379], [2.085, 6.893, 8.809], [3.59, 9.459, 13.101], [7.741, 3.709, 9.822], [2.177, 0.62, 5.594], [10.296, 10.442, 8.876], [5.025, 9.24, 17.153], [2.472, 10.225, 12.162], [10.176, 0.025, 11.939], [8.821, 9.131, 5.516], [3.919, 3.954, 5.946], [5.776, 3.847, 7.994], [0.394, 7.495, 5.848], [2.238, 0.575, 7.202], [6.264, 9.827, 5.334], [5.818, 10.303, 11.23], [7.304, 8.705, 5.962], [4.727, 2.49, 11.918], [0.888, 5.851, 9.18], [9.949, 6.458, 12.806], [8.882, 10.458, 9.63], [6.269, 5.812, 9.915], [3.713, 7.21, 10.766], [2.955, 3.803, 9.847], [7.601, 5.665, 6.044], [6.919, 4.729, 8.798], [8.805, 9.993, 11.199], [5.04, 9.558, 12.405], [7.612, 5.646, 7.666], [3.797, 5.041, 9.124], [9.173, 5.46, 5.597], [8.965, 8.378, 11.228], [2.057, 3.175, 7.585], [10.387, 9.056, 6.004], [1.007, 9.881, 9.848], [5.102, 0.3, 5.99], [6.264, 6.08, 11.532], [5.566, 8.991, 8.34], [8.873, 2.852, 12.274], [1.08, 9.782, 11.481], [7.666, 3.549, 11.472], [7.103, 7.134, 5.507], [4.91, 5.71, 12.353], [1.957, 2.213, 5.171], [10.194, 7.338, 11.492], [1.336, 4.87, 5.688], [5.833, 9.465, 9.848], [6.816, 7.372, 12.328], [3.763, 3.577, 11.226], [10.295, 6.414, 10.2], [2.835, 2.163, 9.509], [7.371, 0.021, 11.711], [3.864, 0.082, 16.402], [9.703, 1.102, 14.785], [3.112, 4.777, 15.076], [1.747, 6.84, 22.297], [3.108, 8.759, 19.278], [5.472, 9.415, 19.83], [8.747, 5.475, 23.772], [10.497, 4.175, 23.401], [5.249, 1.591, 22.3], [5.249, 5.472, 23.769], [10.604, 5.132, 19.722], [8.928, 3.17, 16.31], [1.791, 2.509, 18.364], [8.963, 7.629, 18.247], [6.995, 9.424, 23.399], [7.0, 4.179, 23.4], [6.847, 7.087, 18.484], [7.006, 0.168, 19.708], [6.996, 7.951, 22.007], [2.08, 1.744, 16.146], [1.746, 1.589, 22.301], [1.759, 6.458, 20.166], [1.746, 8.28, 23.822], [8.745, 0.222, 23.776], [5.237, 2.716, 18.317], [8.574, 2.733, 18.169], [10.495, 9.426, 23.4], [3.498, 2.701, 22.015], [10.497, 2.701, 22.013], [8.744, 8.281, 23.819], [5.25, 3.032, 23.826], [8.559, 6.125, 17.0], [0.403, 8.708, 19.407], [8.822, 1.383, 20.119], [3.397, 3.73, 18.037], [5.244, 0.222, 23.771], [10.497, 7.951, 22.01], [3.497, 7.952, 22.009], [1.754, 3.86, 19.942], [8.746, 6.839, 22.294], [3.412, 5.207, 19.623], [10.483, 1.103, 17.888], [5.246, 6.84, 22.295], [3.498, 4.175, 23.402], [8.742, 4.115, 19.682], [1.748, 5.471, 23.77], [8.56, 4.853, 14.606], [6.97, 5.327, 19.576], [1.672, 1.083, 20.025], [0.844, 9.416, 14.507], [1.676, 7.935, 18.09], [3.565, 1.195, 18.262], [8.748, 3.032, 23.826], [6.963, 1.408, 18.143], [10.494, 5.423, 21.814], [10.232, 8.676, 16.904], [8.747, 1.589, 22.301], [5.205, 4.148, 19.808], [1.746, 3.029, 23.829], [3.49, 0.174, 21.815], [8.878, 6.597, 20.074], [3.497, 5.424, 21.815], [10.493, 0.173, 21.816], [3.665, 0.015, 19.832], [5.247, 8.28, 23.823], [6.994, 0.174, 21.815], [9.984, 5.035, 16.332], [5.266, 1.456, 20.15], [1.744, 0.221, 23.774], [6.999, 5.424, 21.812], [7.0, 2.702, 22.012], [3.496, 9.427, 23.4], [6.253, 3.022, 12.024], [4.824, 2.054, 16.255], [8.13, 6.507, 13.58], [9.322, 2.933, 14.23], [1.601, 5.329, 14.123], [3.665, 10.181, 14.535], [2.125, 9.667, 17.0], [10.308, 0.035, 19.648], [3.447, 2.908, 15.079], [10.675, 3.788, 17.98], [0.545, 3.872, 14.635], [8.458, 9.484, 19.094], [3.442, 6.588, 18.041], [4.983, 7.861, 18.581], [2.232, 5.685, 12.486], [4.123, 2.203, 13.387], [10.783, 6.348, 18.078], [0.529, 0.206, 15.968], [8.514, 7.981, 14.769], [5.088, 6.577, 20.191], [6.868, 3.942, 18.022], [0.697, 6.433, 15.354], [10.3, 8.064, 15.058]]}, "run_times": ["melt and quench of 2 cells with the learned potential PET-MAD, 64 runs (167 atoms): 2,105 to 6,058 s each on 4 vCPUs (AMD EPYC, Intel Xeon).", "r²SCAN relaxation, 128 runs (167 atoms): 113 to 1,350 s each on 16 vCPUs (AMD EPYC, Intel Xeon).", "HSE06 single point, 4 runs (167 atoms): 551 to 1,048 s each on 16 vCPUs (Intel Xeon)."]}